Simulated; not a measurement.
{"formula": "La2PtCuAu", "space_group": "P2_1/m", "property": "plasma frequency and Fermi velocity", "method": {"name": "r²SCAN", "program": "The DFT code and BoltzTraP2 26.3.1", "known_error": "In our tests on 28 metals, its plasma frequencies missed the measured ones by 13% in the median and were mostly too high, most of all in the magnets Fe and FeSn, at 1.7 and 2.6 times the measured."}, "notes": ["BoltzTraP2 interpolated the bands from 660 irreducible k-points. The sums over the Fermi surface are at 300 K, without spin–orbit coupling. The plasma frequency is Drude's, unscreened. All electrons are taken to have one mean free path λ, which isn't calculated. Correlations that make electrons heavier are left out."], "values": {"plasma_frequency_eV": 2.94, "rms_fermi_velocity_1e5_m_per_s": 3.56, "resistivity_times_mean_free_path_1e-16_ohm_m2": 22.4, "lowest_plasma_frequency_eV": 2.35, "highest_plasma_frequency_eV": 3.32, "resistivity_times_mean_free_path_along_best_axis_1e-16_ohm_m2": 18.2, "resistivity_times_mean_free_path_along_worst_axis_1e-16_ohm_m2": 30.8}, "structure": {"cell": {"a": 7.515, "b": 4.483, "c": 7.42, "beta": 108.15}, "sites": [["La", "2e", 0.0575, 0.25, 0.2057], ["La", "2e", 0.6398, 0.25, 0.3505], ["Pt", "2e", 0.091, 0.25, 0.6214], ["Cu", "2e", 0.3411, 0.25, 0.952], ["Au", "2e", 0.6576, 0.25, 0.8357]], "relaxed_in": "r²SCAN", "starting_structure": "a calculated one from the Alexandria database"}, "ground_state": {"method": "r²SCAN", "program": "dft", "energy_above_hull_meV_per_atom": 87, "magnetic_order": "none"}, "notes_on_the_results": {"notes": ["The plasma frequency is 3.32 eV along b, 3.07 at 13° from a and 2.35 at 13° from the normal to the ab plane, with a root mean square of 2.94. On their own k-mesh, these sums have 0.62 states per eV and atom at the Fermi level.", "The resistivity times λ is 18.2 × 10⁻¹⁶ Ω m² along b, 21.5 at 6° from a and 30.8 at 6° from the normal to the ab plane, with a harmonic mean of 22.4."]}, "run_times": {"this_property": ["r²SCAN single point with band energies, 5 runs (10 atoms, 210 k-points): from 9 s (bands at 99 k-points) to 72 s (bands at 320 k-points) on 16 vCPUs, summing to 3.0 min.", "BoltzTraP2, band interpolation and Boltzmann transport, 3 runs (10 atoms): from 4 s (7 bands, 250 irreducible k-points) to 8 s (7 bands, 660 irreducible k-points) on 4 vCPUs (AMD EPYC), summing to 17 s.", "Together these used 50 vCPU-minutes."]}}